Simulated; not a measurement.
{"formula": "AgZn3", "space_group": "Pmm2", "property": "relaxed structure and formation energy", "method": {"name": "r²SCAN", "program": "dft", "known_error": "On alloys and other crystals with few anions or none in our tests, it missed measured formation enthalpies by 0.05 eV per atom and volumes by 1.5% on average. Its competing phases and elements may have used any of our builds. Put on one zero, their energies agreed within 0.13 meV per atom in nine of ten, but about one magnetic run in fifty ended in another state."}, "notes": ["A learned potential took the relaxation's first steps, and DFT finished it. No distortion of lower symmetry was looked for, except any that an order of spins or orbitals brings, so the crystal may be unstable against one.", "The hull is built from a list of measured and predicted phases of these elements, in the same method. Most of those were relaxed by a learned potential and then loosely by DFT, which in a few left the potential's cell as it was.", "In our tests the cohesive energies of 22 transition metals missed by 0.4 eV per atom on average, and a compound carries its elements' errors in proportion.", "The states at the Fermi level are averaged over about 0.1 eV.", "A label such as Zn1 counts that element's sites, in the structure's order.", "The formation energy is relative to fcc Ag and hcp Zn."], "values": {"formation_energy_eV_per_atom": -0.031, "energy_above_hull_meV_per_atom": 8, "cohesive_energy_eV_per_atom": 1.85, "band_gap_eV": 0.0, "states_at_fermi_level_per_eV_per_atom": 0.21, "unenhanced_sommerfeld_coefficient_mJ_per_K2_per_mol_of_atoms": 0.5, "density_g_per_cm3": 8.5, "volume_Å3_per_atom": 14.86, "magnetic_order": "none", "dimensions_of_bonding": 3, "is_polar": true, "nearest_neighbours_Å": {"Zn–Zn": 2.69, "Ag–Zn": 2.72}, "neighbours": {"Ag": "10 Zn at 2.72 to 2.80 Å and 2 Ag at 2.83 Å [anticuboctahedron]", "Zn1": "10 Zn at 2.71 to 2.85 Å and 2 Ag at 2.72 Å [anticuboctahedron]", "Zn2": "8 Zn (2 at 2.69, 4 at 2.71 and 2 at 2.83 Å) and 4 Ag (2 at 2.78 and 2 at 2.80 Å) [anticuboctahedron]", "Zn3": "8 Zn at 2.69 to 2.85 Å and 4 Ag at 2.73 Å [anticuboctahedron]"}, "lowest_mixture_of_other_formulas": [{"formula": "AgZn2", "space_group": "Fd-3m", "share_of_atoms": 0.5, "formation_energy_eV_per_atom": -0.048, "structure_is_by_analogy": true}, {"formula": "AgZn5", "space_group": "P-62m", "share_of_atoms": 0.5, "formation_energy_eV_per_atom": -0.032, "structure_is_from": "OQMD"}], "energy_above_that_mixture_meV_per_atom": 8}, "measured": ["Measured on Ag0.25Zn0.75 (alloy, P63/mmc): band gap 0 eV (a metal, no gap).", "Measured on AgZn3 (P63/mmc): formation enthalpy -21.8 kJ/mol, or -0.0564 eV/atom (298 K).", "Measured on AgZn3 (P63/mmc): formation enthalpy -0.0564 eV/atom (298 K)."], "structure": {"cell": {"a": 2.83, "b": 4.357, "c": 4.818}, "sites": [["Ag", "1a", 0, 0, 0], ["Zn", "1b", 0, 0.5, 0.3383], ["Zn", "1c", 0.5, 0, 0.4975], ["Zn", "1d", 0.5, 0.5, 0.8252]], "relaxed_in": "r²SCAN", "before_relaxation": {"source": "a calculated one from the Alexandria database", "space_group": "Pmm2", "cell": {"a": 2.911, "b": 4.396, "c": 4.868}, "sites": [["Ag", "1a", 0, 0, 0], ["Zn", "1b", 0, 0.5, 0.3397], ["Zn", "1c", 0.5, 0, 0.4973], ["Zn", "1d", 0.5, 0.5, 0.8293]]}}, "notes_on_the_results": {"notes": ["Another structure of this formula, one from the Materials Project in space group P6_3/mmc, lies 2 meV per atom below the crystal, which counts as a tie, and has nearly the same volume.", "No lower state came from starting with parallel spins."]}, "run_times": {"relaxation_and_ground_state": ["The learned potential PET-MAD, first guess at the structure, which DFT may not use (4 atoms): 10 s on 4 vCPUs (AMD EPYC).", "r²SCAN single point, 4 runs (4 atoms): from 8 s (144 k-points, spin-polarised) to 15 s (540 k-points, spin-polarised, light settings) on 4 vCPUs (Intel Xeon), summing to 45 s.", "r²SCAN relaxation (4 atoms, 616 k-points, 7 steps): 21 s on 4 vCPUs (Intel Xeon).", "r²SCAN relaxation (4 atoms, 3,520 k-points, 7 steps): 16 s on 16 vCPUs (AMD EPYC).", "r²SCAN single point with band energies (4 atoms, 672 k-points, bands at 558 k-points): 23 s on 4 vCPUs (Intel Xeon).", "Together these used 11 vCPU-minutes."]}}